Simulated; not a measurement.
{"material": "La(001) on Ta₂C(01−11) (anti-CdI₂ structure)", "family": "metal films on conducting carbides and nitrides", "design": {"metal": "La(001)", "substrate": "Ta2C(01-11)"}, "interface": "La(001) on Ta₂C(01−11) (anti-CdI₂ structure)", "metal_structure": "fcc", "model": "A clean film on a clean face, at 0 K. It is strained to a common cell with at least six of its atoms to a layer, and never to a smaller one or a multiple of that, even where the two lattices match, so it usually meets the face at many different sites. The work of adhesion is the work to part them, or twice the metal's surface energy if that is less. The contact angle follows from it by the Young–Dupré equation.", "method": "r²SCAN+rVV10 with PAW at 450 eV, in the DFT code. The learned potential PET-MAD searched for the face's reconstruction and the film's placing, and DFT relaxed the lowest that it found, with the ceramic's lower half held and the film's outer layers rigid. There is no dipole correction. Each material's crystal and surface energy, and an insulator's band edges, were calculated once beforehand, and aren't among this design's timed runs.", "check_against_measurements": {"summary": "The work of adhesion was compared with published wetting, mostly read at second hand (Samsonov 1980, Xiao 1996, Nicholas 1998, Frage 2002, and others). Nearly all is of liquid drops, whose works were divided by 0.78, the median ratio of the liquids' measured tensions to the calculated surface energies. Only six pairs on these crystals were scored, too few for a verdict. Changes between Ag, Cu, Co and Ni on TiN were 0.89 J/m² off, against 1.68 for predicting none. The one change of substrate was 2.7 J/m² off, against a single doubtful angle for Co on ZrN, so the least change is supported only for a change of metal. On TiN and TiC, Ag, Cu, Co and Sn came out 0.5 to 1.2 J/m² too high. Pairs that reacted in the laboratory or were disputed were left out, though some are allowed here, such as Co on TiC. The angle was not scored, and the height is unchecked. Those six are all on the rock salt structure. Two that were found later, Cu on Mo₂C and Ag on Ti₂SnC, were missed by 0.1 and 0.2 J/m². The second was calculated to wet fully, so its value is just twice silver's surface energy. The other structures are unchecked, as are films of Sb, Bi and compounds.", "properties": {"work of adhesion": {"bar": "missed, with an error in a change of 1.30 J/m² where at most 0.45 was allowed, on 4 independent changes where 8 were needed", "least_change_taken_as_resolved": "1.5 J/m²"}}}, "caution": "Some of these results are doubtful; see the notes after them.", "work_of_adhesion_J_per_m2": 1.68, "work_to_part_J_per_m2": 2.55, "work_to_part_before_sides_relax_J_per_m2": 2.83, "work_to_part_by_PET_MAD_J_per_m2": 2.28, "given_back_as_sides_relax_J_per_m2": {"film": 0.21, "ceramic": 0.06}, "contact_angle_degrees": 0, "metal_surface_energy_J_per_m2": 0.84, "ceramic_surface_energy_mean_of_both_faces_J_per_m2": 3.0, "first_layer_above_highest_ceramic_atom_angstrom": 2.57, "first_layer_to_nearest_ceramic_atom": {"La–Ta": {"least_angstrom": 2.9, "mean_angstrom": 3.16, "film_atoms": 8, "film_atoms_near_the_least": 5, "near_means_within_angstrom": 0.35}, "La–C": {"least_angstrom": 2.65, "mean_angstrom": 3.1, "film_atoms": 8, "film_atoms_near_the_least": 5, "near_means_within_angstrom": 0.35}}, "in_the_top_angstrom_of_a_cell_of_the_bare_face": "1 C and 2 Ta", "area_angstrom2": 104.6, "film_principal_strains": [0.0109, -0.0547], "angle_as_laid_between_film_shortest_in_plane_bond_and_face_shortest_repeat_degrees": 35.9, "k_mesh": [4, 2, 1], "crystals": ["Ta₂C is indexed in P-3m1, with a = 3.103 Å, c = 4.933 Å, as DFT relaxed it. It started from the Crystallography Open Database's entry 8101059, which PET-MAD relaxed first."], "structure_relaxed_by_PET_MAD": {"cell_angstrom": [[-4.654, 5.617, 0.0], [-9.308, -11.234, 0.0], [0.0, 0.0, 29.361]], "elements": ["Ta", "Ta", "Ta", "Ta", "Ta", "Ta", "C", "C", "C", "C", "C", "C", "Ta", "Ta", "Ta", "Ta", "Ta", "Ta", "Ta", "Ta", "Ta", "Ta", "Ta", "Ta", "C", "C", "C", "C", "C", "C", "Ta", "Ta", "Ta", "Ta", "Ta", "Ta", "Ta", "Ta", "Ta", "Ta", "Ta", "Ta", "C", "C", "C", "C", "C", "C", "Ta", "Ta", "Ta", "Ta", "Ta", "Ta", "Ta", "Ta", "Ta", "Ta", "Ta", "Ta", "C", "C", "C", "C", "C", "C", "Ta", "Ta", "Ta", "Ta", "Ta", "Ta", "La", "La", "La", "La", "La", "La", "La", "La", "La", "La", "La", "La", "La", "La", "La", "La", "La", "La", "La", "La", "La", "La", "La", "La", "La", "La", "La", "La", "La", "La", "La", "La"], "positions_angstrom": [[-9.308, -4.563, 5.564], [-6.205, -4.563, 5.564], [-7.757, 1.054, 5.564], [-4.654, 1.054, 5.564], [-1.551, 1.054, 5.564], [-12.411, -4.563, 5.564], [-10.86, -3.072, 5.5], [-7.757, -3.072, 5.5], [-4.654, -3.072, 5.5], [-6.205, 2.546, 5.5], [-3.103, 2.546, 5.5], [-9.308, -8.689, 5.5], [-9.308, -1.592, 5.847], [-6.206, -1.592, 5.847], [-3.103, -1.592, 5.847], [-4.654, 4.025, 5.847], [-10.86, -7.21, 5.847], [-7.757, -7.21, 5.847], [-10.86, -3.292, 7.819], [-7.757, -3.292, 7.819], [-4.654, -3.292, 7.819], [-6.206, 2.325, 7.819], [-3.103, 2.325, 7.819], [-9.309, -8.91, 7.819], [-9.308, -1.761, 7.987], [-6.206, -1.761, 7.987], [-3.103, -1.761, 7.987], [-4.654, 3.856, 7.987], [-10.86, -7.378, 7.987], [-7.757, -7.378, 7.987], [-6.206, -5.849, 8.174], [-7.757, -0.232, 8.174], [-4.654, -0.232, 8.174], [-1.551, -0.232, 8.174], [-12.411, -5.849, 8.174], [-9.308, -5.849, 8.174], [-9.312, -2.003, 10.178], [-6.218, -2.003, 10.178], [-3.094, -2.006, 10.181], [-4.654, 3.616, 10.172], [-10.871, -7.622, 10.184], [-7.749, -7.619, 10.178], [-6.201, -6.079, 10.392], [-7.768, -0.466, 10.395], [-4.654, -0.481, 10.382], [-1.545, -0.467, 10.395], [-12.419, -6.083, 10.395], [-9.31, -6.096, 10.387], [-10.864, -4.579, 10.512], [-7.763, -4.57, 10.517], [-4.656, -4.558, 10.503], [-6.209, 1.038, 10.512], [-3.104, 1.04, 10.514], [-9.31, -10.176, 10.506], [-6.176, -6.218, 12.533], [-7.804, -0.608, 12.533], [-4.658, -0.68, 12.518], [-1.516, -0.605, 12.538], [-12.449, -6.222, 12.545], [-9.31, -6.288, 12.523], [-10.862, -4.757, 12.745], [-7.754, -4.749, 12.753], [-4.654, -4.674, 12.768], [-6.215, 0.848, 12.746], [-3.102, 0.854, 12.752], [-9.312, -10.292, 12.759], [-9.313, -3.288, 12.823], [-6.237, -3.232, 12.816], [-3.054, -3.234, 12.829], [-4.66, 2.315, 12.785], [-10.904, -8.851, 12.829], [-7.711, -8.848, 12.818], [-7.734, 5.718, 15.363], [-9.233, 2.145, 15.487], [-12.392, 0.317, 15.397], [-15.54, 0.042, 15.343], [-9.34, 9.113, 15.473], [-10.98, 5.621, 15.349], [-9.841, -1.977, 15.533], [-13.898, -3.62, 15.43], [-4.722, 5.619, 18.156], [-6.24, 2.432, 18.136], [-9.423, 0.406, 18.227], [-12.567, -1.934, 18.287], [-6.982, 8.474, 18.196], [-8.747, 5.015, 18.396], [-11.799, 3.034, 18.323], [-14.909, 0.963, 18.415], [-6.319, 4.867, 21.245], [-9.228, 2.76, 21.245], [-12.137, 0.654, 21.245], [-15.046, -1.453, 21.245], [-8.646, 7.675, 21.245], [-11.555, 5.569, 21.245], [-9.81, -2.155, 21.245], [-12.718, -4.261, 21.245], [-3.701, 4.516, 23.861], [-6.61, 2.409, 23.861], [-9.519, 0.303, 23.861], [-12.428, -1.804, 23.861], [-6.028, 7.324, 23.861], [-8.937, 5.218, 23.861], [-11.846, 3.111, 23.861], [-14.755, 1.005, 23.861]]}, "structure_relaxed_by_DFT": {"cell_angstrom": [[-4.654, 5.617, 0.0], [-9.308, -11.234, 0.0], [0.0, 0.0, 29.361]], "elements": ["Ta", "Ta", "Ta", "Ta", "Ta", "Ta", "C", "C", "C", "C", "C", "C", "Ta", "Ta", "Ta", "Ta", "Ta", "Ta", "Ta", "Ta", "Ta", "Ta", "Ta", "Ta", "C", "C", "C", "C", "C", "C", "Ta", "Ta", "Ta", "Ta", "Ta", "Ta", "Ta", "Ta", "Ta", "Ta", "Ta", "Ta", "C", "C", "C", "C", "C", "C", "Ta", "Ta", "Ta", "Ta", "Ta", "Ta", "Ta", "Ta", "Ta", "Ta", "Ta", "Ta", "C", "C", "C", "C", "C", "C", "Ta", "Ta", "Ta", "Ta", "Ta", "Ta", "La", "La", "La", "La", "La", "La", "La", "La", "La", "La", "La", "La", "La", "La", "La", "La", "La", "La", "La", "La", "La", "La", "La", "La", "La", "La", "La", "La", "La", "La", "La", "La"], "positions_angstrom": [[-9.308, -4.563, 5.564], [-6.205, -4.563, 5.564], [-7.757, 1.054, 5.564], [-4.654, 1.054, 5.564], [-1.551, 1.054, 5.564], [-12.411, -4.563, 5.564], [-10.86, -3.072, 5.5], [-7.757, -3.072, 5.5], [-4.654, -3.072, 5.5], [-6.205, 2.546, 5.5], [-3.103, 2.546, 5.5], [-9.308, -8.689, 5.5], [-9.308, -1.592, 5.847], [-6.206, -1.592, 5.847], [-3.103, -1.592, 5.847], [-4.654, 4.025, 5.847], [-10.86, -7.21, 5.847], [-7.757, -7.21, 5.847], [-10.86, -3.292, 7.819], [-7.757, -3.292, 7.819], [-4.654, -3.292, 7.819], [-6.206, 2.325, 7.819], [-3.103, 2.325, 7.819], [-9.309, -8.91, 7.819], [-9.308, -1.761, 7.987], [-6.206, -1.761, 7.987], [-3.103, -1.761, 7.987], [-4.654, 3.856, 7.987], [-10.86, -7.378, 7.987], [-7.757, -7.378, 7.987], [-6.206, -5.849, 8.174], [-7.757, -0.232, 8.174], [-4.654, -0.232, 8.174], [-1.551, -0.232, 8.174], [-12.411, -5.849, 8.174], [-9.308, -5.849, 8.174], [-9.312, -2.005, 10.161], [-6.213, -2.005, 10.156], [-3.093, -2.006, 10.157], [-4.652, 3.616, 10.156], [-10.865, -7.623, 10.161], [-7.745, -7.62, 10.161], [-6.195, -6.075, 10.356], [-7.762, -0.458, 10.342], [-4.652, -0.472, 10.342], [-1.54, -0.458, 10.349], [-12.415, -6.075, 10.351], [-9.306, -6.089, 10.347], [-10.856, -4.561, 10.507], [-7.756, -4.563, 10.517], [-4.652, -4.542, 10.498], [-6.204, 1.054, 10.506], [-3.099, 1.054, 10.51], [-9.302, -10.155, 10.51], [-6.179, -6.227, 12.509], [-7.783, -0.619, 12.467], [-4.654, -0.666, 12.486], [-1.529, -0.619, 12.484], [-12.426, -6.233, 12.488], [-9.295, -6.274, 12.492], [-10.846, -4.763, 12.722], [-7.745, -4.751, 12.741], [-4.647, -4.687, 12.776], [-6.21, 0.842, 12.732], [-3.096, 0.85, 12.734], [-9.307, -10.317, 12.769], [-9.3, -3.253, 12.817], [-6.224, -3.214, 12.797], [-3.061, -3.229, 12.817], [-4.651, 2.342, 12.786], [-10.891, -8.844, 12.828], [-7.706, -8.844, 12.824], [-7.68, 5.843, 15.309], [-9.247, 2.326, 15.498], [-12.317, 0.444, 15.36], [-15.565, 0.096, 15.279], [-9.415, 9.163, 15.424], [-11.107, 5.632, 15.3], [-9.924, -1.961, 15.554], [-13.87, -3.412, 15.46], [-4.599, 5.849, 18.07], [-6.367, 2.494, 18.3], [-9.472, 0.395, 18.359], [-12.583, -1.835, 18.487], [-7.063, 8.458, 18.135], [-8.832, 5.154, 18.524], [-11.86, 3.1, 18.491], [-14.858, 0.97, 18.555], [-6.341, 4.907, 21.082], [-9.25, 2.801, 21.082], [-12.159, 0.695, 21.082], [-15.068, -1.412, 21.082], [-8.668, 7.716, 21.082], [-11.577, 5.61, 21.082], [-9.832, -2.114, 21.082], [-12.741, -4.22, 21.082], [-3.723, 4.556, 23.697], [-6.632, 2.45, 23.697], [-9.541, 0.344, 23.697], [-12.45, -1.763, 23.697], [-6.05, 7.365, 23.697], [-8.959, 5.258, 23.697], [-11.868, 3.152, 23.697], [-14.777, 1.046, 23.697]]}, "work_of_adhesion_is_capped": "The calculated work to part is larger than the metal's own work of cohesion, so the work of adhesion is the latter. The work to part is the interface's, and a margin of under about 0.1 J/m² doesn't settle which would break first.", "notes_on_the_results": {"warnings": ["The first layer's atoms have moved sideways against one another by 0.9 Å in rms, so that layer has turned or rearranged under the rest of the film, and the results are for that structure. In PET-MAD this placing takes 2.28 J/m² to part, against a median of 2.26 for all 16.", "Relaxed from where they part, the two sides would give 2.64 J/m². The work to part is less, since a side lies lower when it's relaxed as it was first made."]}, "run_times": ["search of a film's placings with PET-MAD (104 atoms): 80 s on 16 vCPUs (AMD EPYC).", "r²SCAN+rVV10 relaxation of a slab, 5 runs (32 to 104 atoms): 32 to 413 s each on 16 vCPUs (AMD EPYC, Intel Xeon)."]}